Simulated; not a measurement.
{"formula": "ZrTi3V8", "space_group": "Cm", "property": "plasma frequency and Fermi velocity", "method": {"name": "r²SCAN", "program": "The DFT code and BoltzTraP2 26.3.1", "known_error": "In our tests on 28 metals, its plasma frequencies missed the measured ones by 13% in the median and were mostly too high, most of all in the magnets Fe and FeSn, at 1.7 and 2.6 times the measured."}, "notes": ["BoltzTraP2 interpolated the bands from 3133 irreducible k-points. The sums over the Fermi surface are at 300 K, without spin–orbit coupling. The plasma frequency is Drude's, unscreened. All electrons are taken to have one mean free path λ, which isn't calculated. Correlations that make electrons heavier are left out.", "These are the figures of the magnetic order that is given, and can change much with that order.", "The remaining notes are on the crystal's structure and ground state.", "r²SCAN can give a metal moments that are too large, or that the real one lacks, and can choose the wrong order."], "values": {"plasma_frequency_eV": 1.27, "rms_fermi_velocity_1e5_m_per_s": 0.78, "resistivity_times_mean_free_path_1e-16_ohm_m2": 25.9, "lowest_plasma_frequency_eV": 1.06, "highest_plasma_frequency_eV": 1.6, "resistivity_times_mean_free_path_along_best_axis_1e-16_ohm_m2": 17.7, "resistivity_times_mean_free_path_along_worst_axis_1e-16_ohm_m2": 35.0}, "structure": {"cell": {"a": 8.947, "b": 5.142, "c": 8.106, "beta": 91.66}, "sites": [["Zr", "2a", 0, 0, 0], ["Ti", "2a", 0.0005, 0, 0.3833], ["Ti", "2a", 0.3329, 0, 0.5025], ["Ti", "2a", 0.3344, 0, 0.8721], ["V", "2a", 0.4934, 0, 0.1926], ["V", "2a", 0.6578, 0, 0.4398], ["V", "2a", 0.6608, 0, 0.938], ["V", "2a", 0.8414, 0, 0.6816], ["V", "4b", 0.0936, 0.2345, 0.6831], ["V", "4b", 0.257, 0.2506, 0.195]], "relaxed_in": "r²SCAN", "starting_structure": "a calculated one from the Alexandria database"}, "ground_state": {"method": "r²SCAN", "program": "dft", "energy_above_hull_meV_per_atom": 91, "magnetic_order": "antiferromagnetic"}, "notes_on_the_results": {"notes": ["The plasma frequency is 1.60 eV along b, 1.09 at 5° from [10−1] and 1.06 along [101], with a root mean square of 1.27. On their own k-mesh, these sums have 1.60 states per eV and atom at the Fermi level.", "The resistivity times λ is 17.7 × 10⁻¹⁶ Ω m² along b, 32.5 at 13° from [10−1] and 35.0 at 19° from [101], with a harmonic mean of 25.9.", "The remaining notes are on the crystal's structure and ground state.", "The crystal's relaxation began in space group P3m1 with 12 atoms in the primitive cell, and didn't keep that symmetry."]}, "run_times": {"this_property": ["r²SCAN single point with band energies, 22 runs (24 atoms, 288 k-points, spin-polarised): from 2.7 min (bands at 70 k-points) to 7.0 min (bands at 320 k-points) on 16 vCPUs, summing to 1.9 h.", "BoltzTraP2, band interpolation and Boltzmann transport, 5 runs (24 atoms, 46 bands): from 8 s (70 irreducible k-points) to 71 s (3,133 irreducible k-points) on 4 vCPUs (AMD EPYC), summing to 1.9 min.", "Together these used 30 vCPU-hours."]}}